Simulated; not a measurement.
{"material": "amorphous Hf₈₂Mg₁₀La₈ oxide", "nominal_atomic_percent": {"Hf": 28.67, "La": 2.8, "Mg": 3.5, "O": 65.03}, "how_its_cells_were_made": "The learned potential PET-MAD-S 1.6 cooled 6 melts of about 100 atoms (starting temperature 4200 to 4500 K) at 93 to 98 K/ps, with its pressure corrected to DFT's, to 45% of their starting temperature, and then to 300 K in a few ps. VASP, in r²SCAN+rVV10 without spin, then relaxed each glass's atoms and volume at 0 K. Springs kept the hot anions from pairing. So fast a quench leaves more disorder than a real glass has, and the composition may really crystallise or unmix.", "cell": "Number 6 of 6. One cell's values scatter about the glass's.", "atoms_in_the_cell": {"Hf": 29, "La": 2, "Mg": 3, "O": 64}, "structure": {"method": "A learned potential's quench, last relaxed in r²SCAN+rVV10 by our DFT code.", "cubic_cell_side_angstrom": 10.584, "positions_angstrom": {"Hf": [[9.2, 3.57, 6.73], [2.62, 4.29, 1.94], [3.29, 8.31, 2.91], [6.91, 4.35, 3.92], [2.65, 1.01, 1.22], [5.44, 8.35, 5.56], [0.64, 0.79, 7.13], [10.08, 7.63, 6.96], [8.38, 10.45, 5.84], [5.64, 3.13, 1.22], [8.81, 5.82, 9.2], [6.68, 8.23, 8.46], [0.22, 5.79, 3.84], [5.59, 10.0, 0.39], [4.06, 5.36, 4.42], [3.34, 0.29, 5.89], [9.41, 9.74, 9.6], [2.91, 9.06, 8.97], [5.96, 2.29, 6.22], [9.1, 4.07, 1.66], [1.61, 6.47, 9.57], [1.82, 3.97, 6.61], [3.99, 1.77, 8.98], [8.17, 8.81, 2.68], [5.7, 6.4, 1.65], [7.44, 2.17, 9.17], [5.76, 0.5, 3.51], [0.94, 3.43, 9.62], [0.57, 8.43, 1.21]], "La": [[0.38, 1.58, 3.89], [4.93, 5.27, 8.42]], "Mg": [[8.56, 1.03, 1.22], [0.18, 8.79, 4.36], [2.59, 7.29, 6.52]], "O": [[0.78, 7.06, 5.46], [1.9, 9.95, 2.22], [2.13, 2.42, 2.55], [4.52, 4.04, 2.78], [9.39, 10.3, 3.87], [7.67, 1.47, 7.33], [6.53, 2.53, 3.02], [5.6, 3.04, 8.24], [5.15, 4.98, 0.27], [7.29, 9.66, 9.83], [8.8, 7.92, 8.6], [4.97, 8.72, 9.41], [0.95, 5.12, 8.17], [2.78, 3.27, 8.37], [9.74, 1.56, 5.87], [3.62, 0.04, 10.2], [7.68, 3.5, 5.57], [3.28, 6.93, 8.56], [7.05, 10.52, 1.89], [7.25, 7.61, 1.43], [5.95, 6.22, 3.8], [3.67, 6.32, 2.35], [0.77, 9.67, 10.05], [4.18, 9.77, 4.26], [9.43, 9.6, 1.15], [6.93, 6.35, 9.36], [10.37, 7.0, 10.44], [0.11, 4.24, 5.5], [7.62, 2.86, 0.54], [3.72, 7.36, 4.76], [1.35, 1.76, 10.47], [9.79, 10.03, 7.54], [5.78, 1.39, 10.14], [5.8, 6.99, 6.95], [6.76, 9.4, 6.8], [2.16, 4.81, 3.99], [9.84, 4.37, 10.36], [9.2, 5.8, 7.2], [3.77, 9.01, 6.8], [1.23, 8.05, 7.98], [7.08, 4.82, 1.88], [3.73, 2.76, 0.42], [8.18, 3.94, 8.48], [2.41, 0.34, 7.99], [2.09, 4.84, 0.03], [1.44, 7.54, 2.93], [2.35, 7.93, 0.21], [8.93, 4.89, 3.6], [7.01, 1.0, 5.0], [9.08, 8.5, 5.57], [4.84, 8.53, 1.65], [3.22, 5.32, 6.37], [6.71, 9.15, 4.12], [9.71, 7.55, 2.99], [4.61, 0.81, 1.86], [4.55, 1.58, 4.85], [0.49, 4.77, 2.12], [9.63, 2.3, 2.19], [0.21, 2.67, 7.86], [1.3, 10.22, 5.47], [9.05, 1.09, 9.81], [5.35, 4.11, 5.4], [2.01, 2.04, 5.92], [4.72, 0.96, 7.27]]}}, "density": {"method": "The volume that VASP's r²SCAN+rVV10 gave after the learned potential's quench.", "known_error": "It was 4% from the measured density (root mean square) in 45 oxide glasses and dense films.", "g_per_cm3": 9.17}, "thermal_conductivity": {"method": "Calculated by the harmonic theory of Allen and Feldman, in r²SCAN+rVV10 without spin, by our plane-wave PAW DFT code. That relaxed the cell's atoms again at its volume, to 0.003 eV/Å, and found its force constants by perturbation theory, at 500 eV and Γ. They were interpolated to 4×4×4 wavevectors, with the long-ranged forces of the Born charges. A mode's diffusivity sums its couplings to the others by the heat flux, and we gave that sum's delta function a Gaussian's standard deviation of 1.1 meV, which is four spacings of the lower half of the modes. The modes have Bose–Einstein statistics, and the structure is frozen at every temperature. Anharmonicity, the long free paths of sound waves, any electrons' heat and a film's interfaces are left out.", "known_error": "It usually reads low, and it failed its check on films. For about 55 bulk oxide glasses at room temperature, it gave a median 0.8 of the measured value, and 0.65 to 1.1 for eight in ten. About a quarter of those were measured as diffusivities, which we multiplied by our own heat capacities. For 19 oxide and nitride films the median was 0.8 too, but that range was 0.5 to 1.6, and it predicted the changes between one laboratory's films no better than assuming none. In–Zn and In–Ga–Zn oxides read 0.45 to 0.75, and no oxide of Hf or Zr could be checked. Other temperatures are nearly unchecked, and the cold values can be much lower still, as Si₃N₄'s was at 100 K.", "at_300_k_w_per_m_k": 0.853, "along_x_y_and_z_at_300_k_w_per_m_k": [0.923, 0.812, 0.823], "by_temperature_w_per_m_k": {"100 K": 0.403, "150 K": 0.566, "200 K": 0.692, "250 K": 0.786, "300 K": 0.853, "400 K": 0.937, "500 K": 0.983, "600 K": 1.01}}, "dielectric_response": {"method": "Perturbation theory in r²SCAN+rVV10 by our DFT code, on a shifted 2×2×2 mesh, with the ions' part from the harmonic modes at Γ. One soft mode can dominate that part in a cell.", "known_error": "These weren't themselves checked against measurements. In 356 oxide cells both constants were a median 2% above those of a method in VASP, whose static constant erred by about 25% against measured oxides. That one was 1.6 to 1.8 times too high for five of nine films with much La or Zr, and only 0.4 to 0.6 of the four highest measured constants, those of Nb₂O₅, SrTa₂O₆, LaLuO₃ and a bismuth borate.", "electronic_dielectric_constant": 4.39, "static_dielectric_constant": 21.5, "mean_born_charges_e": {"Hf": 4.95, "La": 4.41, "Mg": 2.17, "O": -2.48}}, "run_times": ["r²SCAN+rVV10 relaxation, perturbation theory with a field and Allen–Feldman sums in our DFT code (98 atoms): 825 s on 16 vCPUs (AMD EPYC)."]}